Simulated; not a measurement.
{"formula": "Co2NpCl8", "space_group": "C2/c", "property": "Bader charges", "method": {"name": "r²SCAN+U+rVV10 (U = 2.3 eV on Co), with Bader's analysis of the density", "program": "our DFT code", "known_error": "In our tests on over 100 crystals, our DFT code's and VASP's mean charges of an element differed by 0.01 e in the median, and by about 0.3 e at most, in perchlorates, where our DFT code's match a calculation with all the electrons."}, "notes": ["A Bader charge is not an oxidation state: in a salt it's usually smaller, and in an alloy it also counts how the atoms share the space.", "Our own script averages the atoms' charges, and gives any maximum of the density on a bond between two like atoms of a non-metal or metalloid to those atoms.", "The values leave out spin–orbit coupling.", "The remaining notes are on the crystal's structure and ground state.", "A partly filled 5f shell has several states in r²SCAN, and a calculation can end in one that is up to 0.1 eV per atom above the lowest, with another gap and another ranking of the magnetic orders.", "The ground state's moments on neptunium are the spins alone, without the orbital moments that spin–orbit coupling brings. The real moments on neptunium, and their order, may be quite different, or they may vanish.", "r²SCAN puts the filled 5f levels of neptunium too high and the empty ones too low, so the real gap may be much wider than r²SCAN's, as it was by 1.5 to 2 eV in our tests of three dioxides.", "r²SCAN+U+rVV10 can choose the wrong magnetic order, or give one to a crystal that really has none."], "caution": "The crystal's structure or ground state is in some doubt; see the notes after the results.", "structure": {"cell": {"a": 15.491, "b": 6.284, "c": 13.272, "beta": 128.49}, "sites": [["Co", "8f", 0.0009, 0.2503, -0.0626], ["Np", "4e", 0, 1.2489, 0.25], ["Cl", "8f", 0.1253, 0.4471, 0.7679], ["Cl", "8f", 0.1069, 0.0732, 0.1513], ["Cl", "8f", 0.1265, 0.0551, -0.0859], ["Cl", "8f", 0.1078, 0.5754, 0.0055]], "relaxed_in": "r²SCAN+U+rVV10 (U = 2.3 eV on Co)", "starting_structure": "a calculated one from the Alexandria database"}, "values": {"mean_charges_e": {"Co": 1.28, "Np": 2.33, "Cl": -0.61}, "mean_basin_volumes_Å3": {"Co": 10.7, "Np": 17.9, "Cl": 26.7}}, "ground_state": {"method": "r²SCAN+U+rVV10", "program": "our DFT code", "energy_above_hull_meV_per_atom": 42, "magnetic_order": "ferrimagnetic"}, "notes_on_the_results": {"notes": ["The remaining notes are on the crystal's structure and ground state.", "The crystal's relaxation moved far from the starting structure.", "The search for the band edges with spin–orbit coupling has an SCF of its own, which ended 8.2 meV per atom below a first run's. So the values with the coupling are the search's."]}, "run_times": {"this_property": ["Our DFT code, r²SCAN+U+rVV10 single point with Bader charges (22 atoms, 72 k-points, spin-polarised): 5.3 min on 16 vCPUs (AMD EPYC)."]}}